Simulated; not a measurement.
{"formula": "TaTe2Br6", "space_group": "P-1", "property": "Bader charges", "method": {"name": "r²SCAN+rVV10, with Bader's analysis of the density", "program": "our DFT code", "known_error": "In our tests on over 100 crystals, our DFT code's and VASP's mean charges of an element differed by 0.01 e in the median, and by about 0.3 e at most, in perchlorates, where our DFT code's match a calculation with all the electrons."}, "notes": ["Sites are numbered by element in the order of the structure's list, and are given only where an element's atoms differ by 0.05 e or more.", "A Bader charge is not an oxidation state: in a salt it's usually smaller, and in an alloy it also counts how the atoms share the space.", "Our own script averages the atoms' charges, and gives any maximum of the density on a bond between two like atoms of a non-metal or metalloid to those atoms.", "The values leave out spin–orbit coupling."], "caution": "The crystal's structure or ground state is in some doubt; see the notes after the results.", "values": {"mean_charges_e": {"Ta": 2.3, "Te": 0.34, "Br": -0.5}, "charges_of_unlike_sites_e": {"Br1": -0.54, "Br2": -0.42, "Br3": -0.51, "Br4": -0.58, "Br5": -0.45, "Br6": -0.46}, "mean_basin_volumes_Å3": {"Ta": 12.2, "Te": 35.3, "Br": 35.0}}, "structure": {"cell": {"a": 6.737, "b": 7.038, "c": 12.539, "alpha": 85.46, "beta": 82.26, "gamma": 85.58}, "sites": [["Ta", "2i", 0.2065, 0.1753, 0.1816], ["Te", "2i", 0.2543, 0.6547, 0.53], ["Te", "2i", 0.4308, 0.3457, 0.6297], ["Br", "2i", 0.0369, 0.4925, 0.2558], ["Br", "2i", 0.0925, 0.2531, 0.0061], ["Br", "2i", 0.1155, 0.9776, 0.7466], ["Br", "2i", 0.3032, 0.0936, 0.3781], ["Br", "2i", 0.3789, 0.8698, 0.1302], ["Br", "2i", 0.4856, 0.6483, 0.8634]], "relaxed_in": "r²SCAN+rVV10", "starting_structure": "a measured one from the Crystallography Open Database"}, "ground_state": {"method": "r²SCAN+rVV10", "program": "our DFT code", "energy_above_hull_meV_per_atom": 11, "magnetic_order": "none"}, "notes_on_the_results": {"notes": ["The remaining notes are on the crystal's structure and ground state.", "In our tests on crystals of molecules, so narrow a gap in r²SCAN+rVV10 was typically 25 to 40% narrower than HSE06's."]}, "run_times": {"this_property": ["Our DFT code, r²SCAN+rVV10 single point with Bader charges (18 atoms, 72 k-points): 42 s on 16 vCPUs (Intel Xeon)."]}}